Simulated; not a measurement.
{"formula": "Mg6In5Ga", "space_group": "C2/m", "property": "Bader charges", "method": {"name": "r²SCAN, with Bader's analysis of the density", "program": "our DFT code", "known_error": "In our tests on over 100 crystals, our DFT code's and VASP's mean charges of an element differed by 0.01 e in the median, and by about 0.3 e at most, in perchlorates, where our DFT code's match a calculation with all the electrons."}, "notes": ["A Bader charge is not an oxidation state: in a salt it's usually smaller, and in an alloy it also counts how the atoms share the space.", "Our own script averages the atoms' charges, and gives any maximum of the density on a bond between two like atoms of a non-metal or metalloid to those atoms.", "Electrons between the atoms, as in an electride, count as an atom's unless the density has a maximum there."], "caution": "The crystal's structure or ground state is in some doubt; see the notes after the results.", "structure": {"cell": {"a": 9.663, "b": 9.98, "c": 5.747, "beta": 101.56}, "sites": [["Mg", "4i", 0.2538, 0, 0.7421], ["Mg", "8j", 0.2458, 0.3372, 0.7477], ["In", "2a", 0, 0, 0], ["In", "4g", 0, 0.3347, 0], ["In", "4h", 0, 0.1694, 0.5], ["Ga", "2d", 0, 0.5, 0.5]], "relaxed_in": "r²SCAN", "starting_structure": "a calculated one from the Alexandria database"}, "values": {"mean_charges_e": {"Mg": 1.41, "In": -1.4, "Ga": -1.49}, "mean_basin_volumes_Å3": {"Mg": 8.4, "In": 37.5, "Ga": 34.0}}, "ground_state": {"method": "r²SCAN", "program": "our DFT code", "energy_above_hull_meV_per_atom": 40, "magnetic_order": "none"}, "notes_on_the_results": {"notes": ["The remaining notes are on the crystal's structure and ground state.", "Another structure of this formula, one from Alexandria in space group Cmmm, lies 26 meV per atom below the crystal."]}, "run_times": {"this_property": ["Our DFT code, r²SCAN single point with Bader charges (12 atoms, 336 k-points): 18 s on 16 vCPUs (Intel Xeon)."]}}